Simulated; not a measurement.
{"formula": "Ag2Zn", "space_group": "I4/mmm", "property": "surface energy and work function", "of": {"face": "(0 0 1)", "termination": "Ag, with Zn at 1.80 Å beneath it as cut"}, "method": {"name": "r²SCAN on a slab", "program": "dft", "known_error": "In our r²SCAN tests, work functions were 0.2 eV too low on average and up to 0.7 (37 faces of 16 crystals), and five elements' mean surface energies within 21% of measurement; compounds' are untested."}, "notes": ["The surface stress is rough: in our test on one face of a metal, it went from 0.8 to 1.9 N/m with the mesh and the thickness.", "The cut breaks 46.9 Ag–Ag (2.92 Å) bonds per nm², for the two new faces together.", "The slab is bare and stoichiometric. A learned potential (PET-OMat) chose its cut and starting positions, from which r²SCAN relaxed it. A reconstruction may have been missed, and no other thickness was tried."], "values": {"surface_energy_J_per_m2": 0.98, "work_function_eV": 4.22, "tensile_surface_stress_averaged_over_directions_N_per_m": 1.4, "outer_atoms_move_out_from_slab_middle_A": {"Ag": -0.03}}, "structure": {"cell": {"a": 2.921, "c": 11.345}, "sites": [["Ag", "4e", 0, 0, 0.3412], ["Zn", "2a", 0, 0, 0]], "relaxed_in": "r²SCAN", "starting_structure": "a calculated one, made by putting other elements into a structure from the Materials Project or the Crystallography Open Database and relaxing it with the learned potential PET-OMat", "slab": {"atoms": 9, "thickness_A": 17.0, "surface_cell": {"a": 2.92, "b": 2.92, "gamma": 90.0}}}, "ground_state": {"method": "r²SCAN", "program": "dft", "energy_above_hull_meV_per_atom": 13, "magnetic_order": "none"}, "notes_on_the_results": {"notes": ["The remaining notes are on the crystal's structure and ground state.", "The crystal lies 13 meV per atom above another structure of this formula, one from Alexandria in space group P-62m."]}, "run_times": {"this_property": ["The learned potential PET-OMat, first guess at the structure, which DFT may not use (3 atoms): 8 s on 4 vCPUs (AMD EPYC).", "The learned potential PET-OMat, screening and relaxations of candidate slabs, 3 runs (at most 112 atoms): from 18 s (1 face) to 1.9 min (13 faces) on 16 vCPUs, summing to 2.6 min.", "r²SCAN relaxation in a fixed cell, 3 runs (cell with vacuum): from 10 s (9 atoms, 169 k-points, 3 steps) to 41 s (21 atoms, 65 k-points, 4 steps) on 16 vCPUs, summing to 83 s.", "r²SCAN single point, 2 runs (cell with vacuum): 25 s (18 atoms, 171 k-points) and 69 s (21 atoms, 152 k-points) on 16 vCPUs.", "r²SCAN single point, 4 runs: from 17 s (9 atoms, 361 k-points, cell with vacuum) to 41 s (3 atoms, 4,408 k-points) on 4 vCPUs (Intel Xeon), summing to 2.0 min.", "Together these used 97 vCPU-minutes.", "These runs were for 3 cuts of its faces together."]}}